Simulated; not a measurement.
{"formula": "BaPd2Pt", "space_group": "R-3m", "property": "optical response and colour of a metal", "method": {"name": "r²SCAN", "program": "dft", "known_error": "In our tests on 21 metals, its reflectance near 633 nm missed the measured one by 4 percentage points in the median, but by 19 to 28 in copper, TiN and AuAl₂, and in an earlier test by 38 in VN."}, "notes": ["The spectrum is that of independent particles, without local fields or spin–orbit coupling. The free electrons' damping isn't calculated, but taken as 0.1 eV. The transitions between bands are smeared by 0.1 eV, and their lifetimes, which would smooth peaks and dips, are left out.", "A reflectance is a flat surface's at normal incidence, and the colour is that of its mirror reflection in daylight. They and ε are means over polarisations. The film is free-standing and has that mean ε, and the sunlight is AM1.5G. The sphere is far smaller than the wavelength, and a value for a range is a mean over photon energy.", "The lowest plasmon is taken as the first energy at which ε₁ rises through zero with an ε₂ under 2, or under 5 if that zero is sharp. The strongest peak of energy loss can lie far higher. Over 8 eV ε₁ often grazes zero, so the plasmon can be many eV wide, and another zero could have counted. Its energy hasn't been tested against measurement."], "values": {"unscreened_plasma_energy_of_free_electrons_eV": 1.87, "least_unscreened_plasma_energy_over_polarisations_eV": 1.81, "polarisation_of_plasmon_and_onset": "none, as they are those of the mean ε", "lowest_plasmon_eV": 21.59, "interband_onset_eV": null, "reflectance_percent": {"450 nm": 51, "550 nm": 54, "633 nm": 52, "650 nm": 52}, "permittivity_at_633_nm": {"ε1": 1.6, "ε2": 20}, "interband_ε2": {"0.5 eV": 38, "0.75 eV": 28, "1 eV": 37, "1.25 eV": 32, "1.5 eV": 29, "2 eV": 20, "3 eV": 14, "5 eV": 6.3}, "colour_CIELAB": {"L*": 78, "a*": -2, "b*": 2, "C*": 3}, "sunlight_absorbed_by_an_opaque_piece_percent": 45, "daylight_through_a_10_nm_film_percent": 23, "width_of_hyperbolic_range_eV": 0.0, "absorption_of_a_small_sphere_in_water_um2_per_um3": {"400 to 700 nm": 14, "700 to 1350 nm": 4.6}, "mean_interband_ε2_from_800_to_2500_nm": 32}, "structure": {"cell": {"a": 5.645, "c": 26.652}, "sites": [["Ba", "3a", 0, 0, 0], ["Ba", "6c", 0, 0, 0.1393], ["Pd", "18h", 0.1669, 0.8331, 0.4144], ["Pt", "3b", 0, 0, 0.5], ["Pt", "6c", 0, 0, 0.332]], "relaxed_in": "r²SCAN", "starting_structure": "a calculated one from the Alexandria database"}, "ground_state": {"method": "r²SCAN", "program": "dft", "energy_above_hull_meV_per_atom": 50, "magnetic_order": "none"}, "notes_on_the_results": {"notes": ["The free electrons' plasma energy is 1.87 eV (1.8 across c and 2.0 along c). The mean ε₁ first rises through zero at 0.35 eV, but with an ε₂ of 58 that is too damped to count as a plasmon. The lowest zero that is sharp, or has little loss, is the plasmon at 21.59 eV. Along no principal axis does ε₁ rise through zero within 10% of 21.59 eV, so that plasmon belongs to the mean ε alone.", "Up to 8 eV, the mean ε₂ of the transitions between bands has a local peak of 37 at 1.0 eV. It is already over 1 at 0.3 eV, the lowest energy that is looked at, so no onset is given. A clear window, in which it stays under 1 just above the plasmon, is looked for only where the plasmon lies under 5 eV.", "At 633 nm, by axis, ε is 6.7 + 16i across c and −8.5 + 28i along c. Depending on the polarisation, it reflects 45% across c and 65% along c, a contrast of 19 points by the unrounded values.", "The absorption of a small sphere of it in water has no strong, clear peak between 0.5 and 5 eV, but rises to 80 μm² per μm³ by 5 eV. The sphere's plasmon needs ε₁ near −3.5 and a small ε₂.", "From 1.49 eV to 3.06 eV, ε₁ is negative for one polarisation and positive for another, and that is the widest of several such stretches. But to count as hyperbolic it has to be larger in size than ε₂ in both, and no such range is 0.05 eV wide. Within that stretch it comes nearest at 2.14 eV, where ε is 6.6 + 17i across c and −9.3 + 24i along c."]}, "run_times": {"this_property": ["r²SCAN single point with independent-particle optics (12 atoms, 256 k-points, 228 bands, k·p interpolation between the k-points): 4.4 min on 4 vCPUs (Intel Xeon)."]}}